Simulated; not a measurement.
{"step": "H in the O vacancy → the vacancy + H on a nearby anion, in a cell of charge +1", "site": "a vacancy of O", "place": "1.2 Å into the amorphous Al₂O₃ from interface 1, amorphous InGa₃Zn₂O₈ under amorphous Al₂O₃", "stack": "amorphous Al₂O₃ on amorphous InGa₃Zn₂O₈", "series": ["the reactions of one O vacancy (at O101, a vacancy of O) in a stack of amorphous Al₂O₃ on amorphous InGa₃Zn₂O₈, by the reagent", "the step H in the O vacancy → the vacancy + H on a nearby anion, in a cell of charge +1, at the O vacancy of amorphous Al₂O₃ in a stack of amorphous Al₂O₃ on amorphous InGa₃Zn₂O₈, by its depth at interface 1, amorphous InGa₃Zn₂O₈ under amorphous Al₂O₃", "H in the O vacancy → the vacancy + H on a nearby anion, in a cell of charge +1, at the vacancy that O101 leaves in a stack of amorphous Al₂O₃ on amorphous InGa₃Zn₂O₈, and in stacks made from the same glass, by the channel's share of In among In and Ga"], "model": "The clean cell has 270 atoms and is 11.0 × 11.0 Å in the plane. It repeats 14 Å of amorphous InGa₃Zn₂O₈ and 11 Å of amorphous Al₂O₃, with no vacuum. The periodic stack has 14 Å of amorphous InGa₃Zn₂O₈ and 11 Å of amorphous Al₂O₃, with two abrupt interfaces and no hydrogen. Both glasses were melted and quenched together, with walls to keep their cations from mixing, on the learned potential NEP89, and then annealed on the learned potential PET-MAD, while a restraint kept the layers from polarising along the normal. This one was chosen from 8 that r²SCAN relaxed, by their energies, gaps, built-in fields and odd coordinations. It was quenched as InGaZnO₄, and Ga then replaced half of the In, evenly in depth and on the sites with fewer neighbours. r²SCAN aged it by keeping whichever of 1022 local disturbances lowered it, and relaxed its atoms and its period at a fixed area. The glass rearranged on that replacement, with atoms moving by up to 2.2 Å, so a site may have other neighbours than in the InGaZnO₄ stack. It is one model of many possible local structures.", "method": "Plane-wave PAW DFT in our DFT code, with waves that fade out about a cutoff of 510 eV and end at 561, the one k-point (¼, ¼, ¼) and 0.01 eV of Gaussian smearing. A model of springs sketched routes for this step, with its possible partners and the sides from which they meet. A learned potential followed those, and proposed 4 routes. The meta-GGA r²SCAN took a single point at each one's top, and relaxed the ends of the lowest 3, with all atoms free in a fixed lattice. It ran a climbing-image nudged elastic band of five inner images on 1 of them. The screened hybrid HSE06 then relaxed that route's ends and band again. The values in the double range-separated hybrid HISS are single points on HSE06's structures. A charge's periodic images are removed by this study's own solution of Komsa and Pasquarello's model for layered dielectrics. A band edge is the bulk's in the same functional, lined up by the potential in its layer. Every functional's start, top and end were solved with a search for lower electronic states. This is one step at one site of one model, and another mechanism can be lower. The energies have no vibrations, tunnelling or temperature.", "known_errors": "Against 10 measured activation energies of H₂'s reaction with dangling bonds and of the H's loss, with zero-point terms, HSE06 was 0.35 eV off on average (16% of their size). That missed our marks, but beat predicting no change between like cases. The others' mean misses were: HISS 0.36 eV (17%), r²SCAN 0.39 eV (18%). At the Si and Ge of a channel, its barriers counted from H₂ in the gas were on average 0.33 eV too low (21%), and its energies to free an H atom 0.48 eV too high (18%). Some of the measured barriers count from H₂ dissolved in the oxide, which could move that first error by 0.1 eV (6%) either way. Those are all in Si, SiGe, SiC or SiO₂, and no other material's, passivant's or step's energy was checked. In 162 cases drawn at random, a wider search from another seed found a top over 0.1 eV lower in r²SCAN for 11, by up to 1.05 eV (65% of its barrier). In 124 cases, VASP's r²SCAN barrier on the same structures differed by 0.01 eV on average (0.9%).", "notes": ["The two paths differ in whether Al157–O230 changes, so some of the functionals' spread may come from that."], "conventions": "The reaction energy is the end's less the start's. Each is this route's own local minimum, with the reactants or the products side by side, and their lowest form can lie well under it. Atoms keep their numbers in the clean stack, but for added ones and the site's own H, which follow those, and z runs across the layers. Each near atom is given in one periodic image, so a bond may cross the cell's edge. An IAO charge is an atom's charge in our DFT code's intrinsic atomic orbitals. This thin cell's gap is wider than the bulk's, so it can hold a carrier on atoms that it would leave in a thick layer.", "bonds_in_HSE06": {"broken": ["Ga11–H271", "Ga25–O106", "O115–Al178", "Al157–O230", "Al178–H271"], "formed": ["Ga11–Al178", "O264–H271"]}, "barrier_eV": {"HSE06": 1.36, "HISS": 1.45, "r²SCAN": 1.34}, "reverse_barrier_eV": {"HSE06": 1.16, "HISS": 1.31, "r²SCAN": 1.05}, "reaction_energy_eV": {"HSE06": 0.21, "HISS": 0.14, "r²SCAN": 0.29}, "agreement_of_the_functionals": {"spread_of_the_barrier": "0.11 eV, or 8% of HSE06's barrier", "all_give_the_reaction_energy_one_sign": true}, "paths": {"HSE06": {"distance_along_it_angstrom": [0.0, 0.85, 1.68, 2.41, 3.25, 4.21, 5.11], "uncorrected_energy_eV": [0.0, 0.02, 0.13, 0.5, 1.38, 0.48, 0.22], "lengths_angstrom": {"Ga11–Al178": [2.96, 3.01, 3.15, 3.23, 3.01, 2.56, 2.41], "Ga11–H271": [1.56, 1.57, 1.54, 1.51, 1.77, 2.34, 2.47], "Ga25–O106": [2.19, 2.9, 3.24, 3.29, 3.32, 3.4, 3.6], "O115–Al178": [1.96, 2.02, 2.01, 1.96, 1.94, 2.3, 2.82], "Al157–O230": [2.05, 2.07, 2.06, 2.03, 2.02, 2.11, 2.38], "Al178–H271": [1.88, 1.81, 1.77, 1.79, 1.91, 2.25, 2.3], "O264–H271": [2.46, 2.46, 2.33, 1.94, 1.2, 0.97, 0.99]}}, "r²SCAN": {"distance_along_it_angstrom": [0.0, 0.87, 1.62, 2.47, 3.4, 4.42, 5.26], "uncorrected_energy_eV": [0.0, 0.04, 0.11, 0.46, 1.34, 0.5, 0.29], "lengths_angstrom": {"Ga11–Al178": [2.96, 3.01, 3.12, 3.24, 3.04, 2.54, 2.42], "Ga11–H271": [1.55, 1.56, 1.55, 1.51, 1.77, 2.37, 2.49], "Ga25–O106": [2.19, 2.89, 3.28, 3.35, 3.38, 3.48, 3.64], "O115–Al178": [1.96, 2.01, 2.01, 1.96, 1.93, 2.31, 2.78], "Al178–H271": [1.89, 1.81, 1.78, 1.78, 1.95, 2.26, 2.31], "O264–H271": [2.47, 2.47, 2.39, 1.99, 1.19, 0.98, 0.99]}}}, "hydrogen's_vibrations_in_r²SCAN": {"moving_atoms_with_all_others_held": ["H271"], "harmonic_modes_per_cm": {"start": [637, 1017, 2054], "top": ["916i", 667, 1480], "end": [789, 1155, 3015]}, "zero_point_energy_to_add_eV": {"barrier": {"H": -0.097, "D": -0.068}, "reverse_barrier": {"H": -0.174, "D": -0.123}, "reaction_energy": {"H": 0.078, "D": 0.055}}}, "rates": {"about": "Estimates as (kT/h) exp(−barrier/kT), with any zero-point term above, and with no entropy or tunnelling. They are for atoms that already lie as at that end, so the supply of a reactant isn't in them. A barrier under 0.15 eV has none, nor has a path with no top between its ends, or an end that is held or that lies over a dip. The isotope ratio is from the harmonic partition functions of the modes above. An error of 0.1 eV is a factor of 18 at 125 °C, and of 6 at 400 °C.", "forward at 125 °C": {"log10_per_second": {"HSE06": -3.1, "HISS": -4.2, "r²SCAN": -2.8}, "spread_in_decades": 1.4, "rate_over_that_with_D_for_every_moving_H": 2.4}, "forward at 400 °C": {"log10_per_second": {"HSE06": 3.7, "HISS": 3.0, "r²SCAN": 3.8}, "spread_in_decades": 0.8, "rate_over_that_with_D_for_every_moving_H": 1.8}, "reverse at 125 °C": {"log10_per_second": {"HSE06": 0.4, "HISS": -1.5, "r²SCAN": 1.8}, "spread_in_decades": 3.3, "rate_over_that_with_D_for_every_moving_H": 4.4}, "reverse at 400 °C": {"log10_per_second": {"HSE06": 5.8, "HISS": 4.6, "r²SCAN": 6.6}, "spread_in_decades": 2.0, "rate_over_that_with_D_for_every_moving_H": 2.5}}, "electrons_in_HSE06": {"gap of amorphous InGa₃Zn₂O₈, eV": 2.86, "start": {"iao_charges": {"H271": -0.18, "Al178": 1.27, "Al164": 1.35, "Ga11": 0.95, "O264": -0.89}, "localised orbitals over the valence edge of amorphous InGa₃Zn₂O₈": [{"eV": -0.28, "spin": "both", "filling": 1.0, "largest_shares": {"O264": 0.16, "O111": 0.09, "O124": 0.08, "H271": 0.07}}]}, "top": {"iao_charges": {"H271": 0.19, "Al178": 1.25, "Al164": 1.34, "Ga11": 0.63, "O264": -0.83}, "localised orbitals over the valence edge of amorphous InGa₃Zn₂O₈": [{"eV": 1.91, "spin": "both", "filling": 1.0, "largest_shares": {"H271": 0.22, "Ga11": 0.2, "O264": 0.13, "O193": 0.11}}]}, "end": {"iao_charges": {"H271": 0.38, "Al178": 0.99, "Al164": 1.34, "Ga11": 0.68, "O264": -0.76}, "localised orbitals over the valence edge of amorphous InGa₃Zn₂O₈": [{"eV": 1.29, "spin": "both", "filling": 1.0, "largest_shares": {"Ga11": 0.28, "Al178": 0.23, "O106": 0.08, "O216": 0.07}}]}}, "ends_in_HSE06": {"start": [{"atom": "H271", "bonds_angstrom": {"Ga11": 1.561, "Al178": 1.879}, "bond_angles_degrees": [118.5]}, {"atom": "Al178", "bonds_angstrom": {"O264": 1.737, "O262": 1.786, "O122": 1.79, "H271": 1.879, "O115": 1.963}}, {"atom": "Al164", "bonds_angstrom": {"O137": 1.731, "O240": 1.753, "O215": 1.758, "O216": 1.799}, "bond_angles_degrees": [93.3, 100.2, 105.2, 109.0, 111.7, 136.0]}, {"atom": "Ga11", "bonds_angstrom": {"H271": 1.561, "O193": 1.831, "O216": 1.867, "O106": 1.891}, "bond_angles_degrees": [93.2, 100.3, 106.9, 108.0, 119.5, 122.9]}, {"atom": "O264", "bonds_angstrom": {"Al178": 1.737, "Ga14": 1.794}, "bond_angles_degrees": [108.6]}], "end": [{"atom": "H271", "bonds_angstrom": {"O264": 0.992}}, {"atom": "Al178", "bonds_angstrom": {"O262": 1.769, "O122": 1.807, "O264": 1.841, "Ga11": 2.413}, "bond_angles_degrees": [86.2, 104.9, 105.6, 108.7, 124.0, 128.0]}, {"atom": "Al164", "bonds_angstrom": {"O137": 1.73, "O240": 1.753, "O216": 1.764, "O215": 1.774}, "bond_angles_degrees": [90.8, 106.2, 106.3, 109.0, 112.2, 130.7]}, {"atom": "Ga11", "bonds_angstrom": {"O216": 1.838, "O106": 1.845, "O193": 1.956, "Al178": 2.413}, "bond_angles_degrees": [99.3, 102.6, 104.9, 111.4, 113.9, 123.6]}, {"atom": "O264", "bonds_angstrom": {"H271": 0.992, "Al178": 1.841, "Ga14": 1.878}, "bond_angles_degrees": [104.9, 122.4, 125.5]}]}, "near_atoms_in_HSE06_angstrom": {"start": {"H271": [-0.48, 0.92, 1.42], "O264": [0.38, -0.89, 0.0], "Ga11": [-0.34, 1.79, 0.13], "Al178": [0.69, -0.53, 1.67], "O193": [-1.16, 1.25, -1.41], "O262": [-0.67, -0.83, 2.78], "Ga14": [0.26, -2.67, -0.19], "O122": [1.83, 0.65, 2.39], "Zn43": [-0.26, 0.57, -2.99], "O106": [1.4, 2.54, 0.17], "Zn44": [-2.89, 0.51, -1.13], "O216": [-1.33, 3.2, 0.85], "O225": [3.15, -0.62, 0.78], "O260": [-0.82, -3.09, 1.4], "O115": [1.57, -2.14, 2.36], "Ga25": [3.03, 1.36, 1.02], "Ga7": [3.25, -1.62, -0.77], "O84": [2.06, -3.05, -0.64], "Al147": [-2.36, -1.18, 2.99], "Al157": [-0.17, -2.47, 3.25], "Al183": [1.56, 1.61, 3.87], "Al164": [-1.8, 3.38, 2.57], "Al146": [3.44, -1.52, 2.38], "O61": [-4.16, 1.4, 2.4], "O230": [-2.17, -2.85, 3.54], "O137": [-2.02, 2.31, 3.92], "O215": [-0.73, 4.69, 3.05]}, "top, those over 0.1 Å from the start": {"H271": [0.0, 0.0, 0.0], "O264": [0.48, -1.1, -0.02], "Ga11": [-0.32, 1.74, 0.05], "Al178": [0.81, -0.55, 1.64], "O193": [-1.3, 1.33, -1.57], "O262": [-0.63, -0.78, 2.69], "Ga14": [0.32, -2.92, -0.13], "Zn43": [-0.35, 0.61, -3.05], "O106": [0.99, 3.04, -0.27], "Zn44": [-2.98, 0.57, -1.16], "O216": [-1.56, 2.8, 0.94], "O225": [3.18, -0.73, 0.85], "Ga25": [3.3, 1.16, 1.21], "Al146": [3.51, -1.6, 2.46], "O215": [-0.66, 4.61, 2.94]}, "end, those over 0.1 Å from the start": {"H271": [-0.29, -0.46, -0.6], "O264": [0.28, -0.99, 0.02], "Ga11": [-0.28, 1.89, 0.16], "Al178": [0.39, 0.03, 1.55], "O193": [-1.08, 0.9, -1.32], "Ga14": [0.36, -2.86, -0.05], "O106": [0.89, 3.18, -0.45], "O216": [-1.65, 2.89, 0.86], "O225": [3.25, -0.74, 0.79], "O115": [1.69, -2.31, 2.41], "Ga25": [3.32, 1.11, 1.2], "Ga7": [3.36, -1.63, -0.81], "O84": [2.1, -2.97, -0.69], "Al157": [0.02, -2.39, 3.13], "Al146": [3.45, -1.63, 2.4], "O230": [-2.29, -2.87, 3.45], "O215": [-0.65, 4.57, 2.9]}}, "run_times": ["r²SCAN relaxation in our DFT code (270 atoms): 85 s on 16 vCPUs (AMD EPYC).", "r²SCAN single point with a search for lower states in our DFT code, 4 runs (270 atoms): 137 to 239 s each on 16 vCPUs (AMD EPYC).", "sketches of the reaction's routes from a model of springs: 5 s on 2 vCPUs (AMD EPYC).", "searches for saddles and their ends with a learned potential, and not DFT (270 atoms): 80 s on one shared H100.", "r²SCAN single point in our DFT code, 4 runs (270 atoms): 58 to 70 s each on 16 vCPUs (AMD EPYC).", "r²SCAN relaxation of a reaction's end in our DFT code, 6 runs (270 atoms): 108 to 352 s each on 16 vCPUs (AMD EPYC, Intel Xeon).", "r²SCAN elastic band in our DFT code (270 atoms): 1,191 s on 16 vCPUs (Intel Xeon).", "HSE06 relaxation in our DFT code (270 atoms): 25 s on one H200.", "HSE06 single point with a search for lower states in our DFT code (270 atoms): 588 s on 32 vCPUs (AMD EPYC).", "HSE06 relaxation of a reaction's end in our DFT code, 2 runs (270 atoms): 17 to 23 s each on one H200.", "HSE06 elastic band in our DFT code (270 atoms): 125 s on one H200.", "HSE06 single point with a search for lower states in our DFT code, 2 runs (270 atoms): 38 to 42 s each on one H100.", "HSE06 single point with a search for lower states in our DFT code (270 atoms): 39 s on one H200.", "HISS single point with a search for lower states in our DFT code, 2 runs (270 atoms): 51 to 62 s each on one H200.", "HISS single point with a search for lower states in our DFT code (270 atoms): 559 s on 32 vCPUs (AMD EPYC).", "HISS single point with a search for lower states in our DFT code (270 atoms): 75 s on one H100.", "r²SCAN displacements of hydrogen in our DFT code, 3 runs (270 atoms): 216 to 250 s each on 16 vCPUs (AMD EPYC)."]}